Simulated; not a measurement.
{"formula": "Li4Ni5O10", "space_group": "P-1", "property": "band gap", "method": {"name": "HSE06, without phonons or spin–orbit coupling", "program": "dft", "known_error": "In our tests on 44 magnetic insulators of 3d metals, HSE06 missed the measured gap, mostly an edge of absorption, by 0.7 eV on average, and was usually too wide."}, "notes": ["Whether the gap is direct is judged in the zone of the magnetic cell, which is twice as large as the crystal's primitive cell and folds its bands.", "The remaining notes are on the crystal's structure and ground state.", "r²SCAN+U can choose the wrong magnetic order, or give one to a crystal that really has none."], "values": {"band_gap_eV": 2.06, "gap_type": "indirect", "least_direct_gap_eV": 2.22, "sizes_of_the_largest_moments_within_atomic_spheres_μB": {"Ni": 1.69, "O": 0.13}}, "structure": {"cell": {"a": 5.032, "b": 5.768, "c": 6.354, "alpha": 104.72, "beta": 96.67, "gamma": 107.58}, "sites": [["Li", "2i", 0.1966, 0.8853, 0.3903], ["Li", "2i", 0.3996, 0.307, 0.8117], ["Ni", "1a", 0, 0, 0], ["Ni", "2i", 0.2031, 0.4029, 0.3997], ["Ni", "2i", 0.3952, 0.7973, 0.7978], ["O", "2i", 0.1041, 0.9185, 0.7007], ["O", "2i", 0.1241, 0.4662, 0.6839], ["O", "2i", 0.3266, 0.337, 0.1267], ["O", "2i", 0.3327, 0.8745, 0.0913], ["O", "2i", 0.4793, 0.7381, 0.514]], "relaxed_in": "r²SCAN+U (U = 2.4 eV on Ni)", "starting_structure": "a calculated one from the Materials Project"}, "ground_state": {"method": "r²SCAN+U", "program": "dft", "energy_above_hull_meV_per_atom": 17, "band_gap_eV": 0.77, "magnetic_order": "antiferromagnetic"}, "run_times": {"this_property": ["HSE06 single point with band energies (38 atoms, 24 k-points, bands at 7 k-points, spin-polarised): 2.1 min on 16 vCPUs (Intel Xeon)."]}}